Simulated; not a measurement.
{"formula": "Cs2TiTe3", "space_group": "Cmcm", "property": "refractive index and optical absorption", "method": {"name": "r²SCAN+rVV10 by independent particles, moved to HSE06's gap, without excitons, local fields, phonons or spin–orbit coupling", "program": "dft", "known_error": "In our tests on 54 crystals with direct gaps over 1.2 eV, it missed the refractive index measured below the gap by 3% on average, while Abbe numbers were about a quarter too high, and absorption near the edge was often only half the measured."}, "notes": ["If p, d or f levels of Te form a band edge, spin–orbit coupling mixes them, which can brighten a weak or forbidden transition, though not one that parity forbids, and can shrink the spread between polarisations.", "The onsets share the error of HSE06's gap. In our tests on 150 semiconductors to which it gave 1 to 4 eV, HSE06 missed the measured gap by 0.3 eV on average, and was up to about 1 eV too narrow in ionic ones.", "Coordinates of k are in the reciprocal axes of the conventional cell.", "The remaining notes are on the crystal's structure and ground state.", "Without spin–orbit coupling, a narrow gap in r²SCAN+rVV10 of a compound of Sb, Te, Hg or Tl can be too wide as well as too narrow."], "caution": "Some of these results are doubtful; see the notes after them.", "structure": {"cell": {"a": 13.427, "b": 10.114, "c": 7.357}, "sites": [["Cs", "8g", 0.1499, 0.1688, 0.25], ["Ti", "4c", 0, 0.5809, 0.25], ["Te", "4c", 0, 0.8362, 0.25], ["Te", "8e", 0.3615, 0, 0]], "relaxed_in": "r²SCAN+rVV10", "starting_structure": "a calculated one, made by putting other elements into a structure from the Materials Project or the Crystallography Open Database and relaxing it with the learned potential PET-OMat"}, "values": {"refractive_index_at_long_wavelengths": 2.67, "electronic_permittivity": 7.13, "refractive_index_at_589_nm": 2.78, "refractive_index_at_589_nm_by_polarisation": {"along a": 2.75, "along b": 3.05, "along c": 2.64}, "birefringence_at_long_wavelengths": 0.762, "birefringence_at_589_nm": 0.404, "abbe_number": null, "onset_of_direct_absorption_at_1_per_μm_eV": 1.16, "onset_above_band_gap_eV": 0.0, "onset_of_direct_absorption_at_10_per_μm_eV": 1.21, "direct_absorption_at_589_nm_per_μm": 11, "efficiency_of_an_ideal_solar_cell_0.5_μm_thick_by_direct_absorption_percent": 33.0}, "ground_state": {"method": "r²SCAN+rVV10", "program": "dft", "energy_above_hull_meV_per_atom": 0, "magnetic_order": "none"}, "notes_on_the_results": {"notes": ["Every transition is moved up by 0.49 eV, which makes the least direct gap 1.16 eV, as in HSE06. That is also its band gap.", "The transition across r²SCAN+rVV10's least direct gap, at the zone-boundary point k = (1, 0, 0), is weak: its Kane energy 2|p|²/m is 0.81 eV, as a mean over polarisations (0.00 along a, 0.00 along b and 2.4 along c). The first transition at that point whose mean Kane energy is 1 eV or more lies 0.68 eV higher. But absorption is strong just above that gap, so the transition across the least direct gap doesn't describe the edge.", "Some polarisation reaches 1 per μm at 1.16 eV, and at 1.86 eV all of them do, a spread of 0.70 eV. By axis, it is first reached at 1.80 eV along a, 1.86 eV along b and 1.16 eV along c.", "Up to 8 eV, the mean ε₂, smoothed by 0.1 eV, has 6 peaks, of which the lowest in energy and the most prominent are 6.0 at 1.3 eV, 7.1 at 2.7 eV, 5.1 at 4.2 eV and 6.0 at 5.9 eV.", "Light of 589 nm lies above the direct gap, so the index there is the real part of a complex one, which we haven't tested and which can change fast with the wavelength. The mean index rises by 0.0719 from 656 to 486 nm, for an Abbe number of 24.8, which doesn't count, since the crystal absorbs at or near those wavelengths.", "Sunlight (AM1.5G) offers 42.1 mA/cm² above the band gap of 1.16 eV, of which a film 500 nm thick on a mirror, with no reflection at its front, absorbs 41.5. With only the radiative loss of a perfect absorber with that gap, a film's efficiency would be 33.0%."]}, "run_times": {"this_property": ["HSE06 single point with band energies (12 atoms, 36 k-points, bands at 2 k-points): 35 s on 32 vCPUs (Intel Xeon).", "HSE06 single point (12 atoms, 36 k-points): 28 s on 32 vCPUs (Intel Xeon).", "r²SCAN+rVV10 single point with independent-particle optics (12 atoms, 72 k-points, 36-point k-mesh for the optics, 171 bands, k·p interpolation between the k-points): 2.5 min on 4 vCPUs (Intel Xeon).", "r²SCAN+rVV10 single point with independent-particle optics (12 atoms, 72 k-points, 1 k-point for the optics, 32 empty bands): 82 s on 4 vCPUs (Intel Xeon).", "Together these used 49 vCPU-minutes."]}}